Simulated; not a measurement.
{"formula": "Ra2Sc2O5", "space_group": "Pbam", "property": "spin–orbit splittings at the band edges", "method": {"name": "r²SCAN with spin–orbit coupling", "program": "dft", "known_error": "In our tests on 11 semiconductors with no atom heavier than tellurium, r²SCAN's split-off energies were typically 5% under the measured ones (in Carrier and Wei, arXiv:cond-mat/0403409), while its gaps are usually too narrow, and its spin splittings have had only one test against measurement (Sakano et al., arXiv:1205.3005)."}, "notes": ["The bands, and so the gap, were made self-consistent with spin–orbit coupling, with no atom moved.", "The crystal has an inversion, which with time reversal keeps every level twofold, so no band's spins are split.", "Coordinates of k are in the reciprocal axes of the conventional cell.", "The remaining notes are on the crystal's structure and ground state.", "Nearly all the compounds of Ra from which the hull is built are copies of like elements' compounds, so a missing competing phase is likelier than usual.", "The gap in r²SCAN is typically 20 to 30% too narrow, by our tests."], "structure": {"cell": {"a": 6.071, "b": 12.024, "c": 4.055}, "sites": [["Ra", "4g", 0.2414, 0.1261, 0], ["Sc", "4h", 0.2244, 0.8654, 0.5], ["O", "2b", 0, 0, 0.5], ["O", "4g", 0.2066, 0.3959, 0], ["O", "4h", 0.0045, 0.745, 0.5]], "relaxed_in": "r²SCAN", "starting_structure": "a guess, made by putting other elements into another crystal's structure, with its cell estimated from like compounds, by learned potentials and a fit to DFT's volumes"}, "values": {"r²SCAN_gap_without_the_coupling_eV": 2.99, "r²SCAN_gap_with_the_coupling_eV": 2.98, "valence_top_at": "zone-boundary point k = (0.5, 0.5, 0.5)", "conduction_bottom_at": "zone-boundary point k = (0, 0, 0.5)", "valence_spin_splitting_meV": 0, "valence_spin_splitting_coefficient_α_eV_Å": 0, "conduction_spin_splitting_meV": 0, "conduction_spin_splitting_coefficient_α_eV_Å": 0}, "ground_state": {"method": "r²SCAN", "program": "dft", "energy_above_hull_meV_per_atom": 21, "magnetic_order": "none"}, "notes_on_the_results": {"notes": ["Without the coupling, neither edge is a threefold level that lies clear of the other bands, so no split-off energy is given."]}, "run_times": {"this_property": ["r²SCAN+SOC single point with band energies (18 atoms, 32 k-points, with a search for the band edges over many further k-points): 11 min on 16 vCPUs (Intel Xeon)."]}}